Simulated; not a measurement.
{"formula": "KMnP", "space_group": "P4/nmm", "property": "magnetic ground state among collinear orders", "method": {"name": "r²SCAN+rVV10", "program": "dft", "known_error": "On insulators without a U in our tests, it told rightly whether a magnet has a net moment or is an antiferromagnet in 124 of 135, missed measured ordered moments by 0.4 μB on average, and gave an order to 9 of 22 that really have none. Its competing phases and elements may have used one too. Put on one zero, their energies agreed within 0.13 meV per atom in nine of ten, but about one magnetic run in fifty ended in another state."}, "notes": ["The moments are spins alone, and a site's is that within a sphere whose radius is about 0.4 of its atom's shortest bond.", "Without a U, the gap in r²SCAN+rVV10 of a compound with moments on an open d shell can be several times too narrow."], "caution": "Some of these results are doubtful; see the notes after them.", "values": {"magnetic_order": "antiferromagnetic", "kind_of_order_is_decided_in_this_method": true, "net_moment_μB_per_formula_unit": 0.0, "site_moments_μB": {"Mn": [3.88, -3.88]}, "list_of_orders": [{"order": "the ground state's order (spins opposed in all of the Mn–Mn pairs at 2.96 Å, none at 4.19 Å and all at 7.61 Å)", "energy_meV_per_magnetic_atom": -512}, {"order": "spins opposed in all of the Mn–Mn pairs at 2.96 Å, none at 4.19 Å and none at 7.61 Å", "energy_meV_per_magnetic_atom": -511}, {"order": "spins opposed in half of the Mn–Mn pairs at 2.96 Å, all at 4.19 Å and all at 7.61 Å", "energy_meV_per_magnetic_atom": -391}, {"order": "spins opposed in half of the Mn–Mn pairs at 2.96 Å, half at 4.19 Å and all at 7.61 Å", "energy_meV_per_magnetic_atom": -319}, {"order": "parallel spins", "energy_meV_per_magnetic_atom": 0}]}, "structure": {"origin_choice": 2, "cell": {"a": 4.192, "c": 7.607}, "sites": [["K", "2c", 0.25, 0.25, 0.3561], ["Mn", "2a", 0.75, 0.25, 0], ["P", "2c", 0.25, 0.25, 0.8235]], "relaxed_in": "r²SCAN+rVV10", "starting_structure": "a calculated one from the Materials Project"}, "ground_state": {"method": "r²SCAN+rVV10", "program": "dft", "energy_above_hull_meV_per_atom": 0}, "notes_on_the_results": {"notes": ["By their coarse meshes of k-points, the list's energies can be several meV off.", "The crystal's relaxation moved far from the starting structure.", "The crystal's strongest bonds, judged by their lengths, formed layers before its relaxation, and now form a three-dimensional network.", "Spins are opposed in all of the Mn–Mn pairs at 2.96 Å and in none at 4.19 Å.", "This is the lowest state found from 28 collinear starts. The list's distances and energies, per Mn, are from rougher runs with fewer k-points, on one structure close to the final one. With the two compared states relaxed and with the full k-points, this state lies 472 meV per Mn below parallel spins. The list leaves out further states, from −0.6 up. In the list, the state at 0 is a metal."]}}